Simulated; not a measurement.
{"formula": "Ti6ZnBi", "space_group": "Pm-3", "property": "electric field gradients and quadrupole couplings", "method": {"name": "r²SCAN", "program": "dft", "known_error": "In our tests on 74 crystals, none a known magnet or with a U, 83 quadrupole couplings lay typically 10% from the measured ones, but small ones can be far off, and in four salts with nearly degenerate d orbitals Fe's Mössbauer splittings were mostly 1.6 to 3 times too large."}, "notes": ["The gradients are for atoms at rest. Vzz is the tensor's principal value of largest size. A coupling is the size of eQVzz/h, for the isotope's tabulated quadrupole moment Q (Stone, IAEA, INDC(NDS)-0833, 2021).", "Spin–orbit coupling is left out, which can move the gradients at and beside Bi. In our tests it moved some heavy elements' by next to nothing, and Bi's in Bi₂Se₃ by over half.", "The gradients are those of the magnetic state, whose order, uneven filling of the orbitals or slight distortion can give a site a gradient or an asymmetry that the structure's symmetry forbids. Where it makes a site's atoms differ, the largest is given. An NQR line leaves out the hyperfine field of that order, which would split it.", "The remaining notes are on the crystal's structure and ground state.", "r²SCAN can give a metal moments that are too large, or that the real one lacks, and can choose the wrong order."], "caution": "Some of these results are doubtful; see the notes after them.", "values": {"sites": {"Ti": {"Vzz_1e21_V_per_m2": -2.0, "asymmetry": 0.4, "Vzz_axis": "along ⟨100⟩", "isotope": "49Ti", "quadrupole_coupling_size_MHz": 11.9, "highest_NQR_line_MHz": 2.52}, "Zn": {"Vzz_1e21_V_per_m2": -0.41, "asymmetry": 0.0, "isotope": "67Zn", "quadrupole_coupling_size_MHz": 1.21, "highest_NQR_line_MHz": 0.363}, "Bi": {"Vzz_1e21_V_per_m2": null}}}, "structure": {"cell": {"a": 5.194}, "sites": [["Ti", "6f", 0.2401, 0, 0.5], ["Zn", "1a", 0, 0, 0], ["Bi", "1b", 0.5, 0.5, 0.5]], "relaxed_in": "r²SCAN", "starting_structure": "a calculated one from the Open Quantum Materials Database"}, "ground_state": {"method": "r²SCAN", "program": "dft", "energy_above_hull_meV_per_atom": 41, "magnetic_order": "antiferromagnetic", "kind_of_order_is_decided_in_this_method": false}, "notes_on_the_results": {"notes": ["In 10²¹ V/m², Vzz comes out as +2.3 (asymmetry 0.00) at Bi. That isn't given as a value, since this run lacks the harder PAW data that we use for that element.", "At Zn, a coarser mesh of k-points may change the gradient by up to a quarter, or by 0.04 × 10²¹ V/m² where it is small.", "The remaining notes are on the crystal's structure and ground state.", "The magnetic order is undecided, since the lowest states are too close to rank with confidence.", "In its magnetic order, a distortion strains the crystal by up to 0.2% and shifts atoms by up to 0.03 Å, which is averaged out in the structure that is given."]}, "run_times": {"this_property": ["r²SCAN single point with electric field gradients, 2 runs (16 atoms, spin-polarised): 31 s (7×7×7 k-mesh) and 57 s (9×9×9 k-mesh) on 16 vCPUs (AMD EPYC)."]}}